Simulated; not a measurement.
{"formula": "K2ReBr4Cl2", "space_group": "C2/m", "property": "a calculation that gave no result", "of": {"calculation": "magnetocrystalline anisotropy", "settings": {"functional": "r2SCAN", "self-consistent": false}}, "method": {"name": "magnetocrystalline anisotropy, for the crystal as relaxed in r²SCAN+rVV10", "program": "dft"}, "notes": ["The remaining notes are on the crystal's structure and ground state.", "Without a U, the gap in r²SCAN+rVV10 of a compound with moments on an open d shell can be several times too narrow.", "With spin–orbit coupling a gap in r²SCAN+rVV10 is usually too narrow, so it needn't be nearer the real one than the gap without.", "The magnetic orders were compared without spin–orbit coupling, which is strong on Re, and can change which is lowest.", "r²SCAN+rVV10 can choose the wrong magnetic order, or give one to a crystal that really has none."], "structure": {"cell": {"a": 12.206, "b": 7.235, "c": 7.389, "beta": 127.74}, "sites": [["K", "4i", 0.2482, 0, 0.7704], ["Re", "2a", 0, 0, 0], ["Br", "8j", 0.0288, 0.2448, 0.2688], ["Cl", "4i", 0.241, 0, 0.1922]], "relaxed_in": "r²SCAN+rVV10", "starting_structure": "a calculated one from the Alexandria database"}, "ground_state": {"method": "r²SCAN+rVV10", "program": "dft", "energy_above_hull_meV_per_atom": 1, "magnetic_order": "antiferromagnetic"}, "notes_on_the_results": {"notes": ["The anisotropy is not settled, since second variation couldn't be solved, and self-consistent runs alone aren't made for an order of so low a symmetry. The finest k-mesh has 24 points, with a smearing of 0.05 eV."]}, "run_times": {"this_calculation": ["r²SCAN single point with force-theorem magnetic anisotropy, stopped by an error (18 atoms, 24 k-points, spin-polarised): 71 s on 16 vCPUs (Intel Xeon).", "r²SCAN single point (18 atoms, 24 k-points, spin-polarised): 22 s on 16 vCPUs (Intel Xeon).", "pymatgen, Ewald sums of magnetic dipoles: 1 s on 4 vCPUs (AMD EPYC).", "Together these used 25 vCPU-minutes."]}}